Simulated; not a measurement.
{"formula": "RbCrP2Se5S2", "space_group": "C2", "property": "band gap", "method": {"name": "HSE06, without phonons or spin–orbit coupling", "program": "dft", "known_error": "In our tests on 44 magnetic insulators of 3d metals, HSE06 missed the measured gap, mostly an edge of absorption, by 0.7 eV on average, and was usually too wide."}, "notes": ["Whether the gap is direct is judged in the zone of the magnetic cell, which is twice as large as the crystal's primitive cell and folds its bands.", "HSE06 can open a false gap in a magnetic chalcogenide, pnictide or intermetallic compound of V, Cr, Fe, Co or Ni that is really a metal, or make a real gap far too wide: in one of our tests three times the measured one.", "Excitations within a partly filled d shell can absorb light far below this gap.", "The remaining notes are on the crystal's structure and ground state.", "r²SCAN+rVV10 can choose the wrong magnetic order, or give one to a crystal that really has none."], "values": {"band_gap_eV": 2.51, "gap_type": "indirect", "least_direct_gap_eV": 2.56}, "structure": {"cell": {"a": 9.025, "b": 9.764, "c": 6.689, "beta": 99.22}, "sites": [["Rb", "2a", 0, 0, 0], ["Cr", "2b", 0, 0.5901, 0.5], ["P", "4c", 0.2024, 0.2504, 0.5785], ["Se", "2b", 0, 0.1069, 0.5], ["Se", "4c", 0.1491, 0.6204, 0.2112], ["Se", "4c", 0.1818, 0.7667, 0.6836], ["S", "4c", 0.1488, 0.4227, 0.7172]], "relaxed_in": "r²SCAN+rVV10", "starting_structure": "a calculated one from the Open Quantum Materials Database"}, "ground_state": {"method": "r²SCAN+rVV10", "program": "dft", "energy_above_hull_meV_per_atom": 1, "band_gap_eV": 1.8, "magnetic_order": "antiferromagnetic"}, "run_times": {"this_property": ["HSE06 single point with band energies (22 atoms, 12 k-points, bands at 7 k-points, spin-polarised): 2.1 min on 16 vCPUs (Intel Xeon)."]}}